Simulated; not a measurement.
{"formula": "Y3Pd2PtSn3", "space_group": "P-62m", "property": "Bader charges", "method": {"name": "r²SCAN, with Bader's analysis of the density", "program": "our DFT code", "known_error": "In our tests on over 100 crystals, our DFT code's and VASP's mean charges of an element differed by 0.01 e in the median, and by about 0.3 e at most, in perchlorates, where our DFT code's match a calculation with all the electrons."}, "notes": ["A Bader charge is not an oxidation state: in a salt it's usually smaller, and in an alloy it also counts how the atoms share the space.", "Our own script averages the atoms' charges, and gives any maximum of the density on a bond between two like atoms of a non-metal or metalloid to those atoms.", "Electrons between the atoms, as in an electride, count as an atom's unless the density has a maximum there.", "The values leave out spin–orbit coupling."], "values": {"mean_charges_e": {"Y": 1.7, "Pd": -1.5, "Pt": -1.58, "Sn": -0.18}, "mean_basin_volumes_Å3": {"Y": 15.7, "Pd": 26.1, "Pt": 24.3, "Sn": 24.0}}, "structure": {"cell": {"a": 7.504, "c": 4.008}, "sites": [["Y", "3f", 0.4033, 0, 0], ["Pd", "2d", "1/3", "2/3", 0.5], ["Pt", "1a", 0, 0, 0], ["Sn", "3g", 0.7411, 0, 0.5]], "relaxed_in": "r²SCAN", "starting_structure": "a calculated one from the Open Quantum Materials Database"}, "ground_state": {"method": "r²SCAN", "program": "our DFT code", "energy_above_hull_meV_per_atom": 13, "magnetic_order": "none"}, "run_times": {"this_property": ["Our DFT code, r²SCAN single point with Bader charges (9 atoms, 588 k-points): 34 s on 4 vCPUs (AMD EPYC)."]}}